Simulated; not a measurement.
{"formula": "CrNb3(PO4)6", "space_group": "R3", "property": "lattice thermal conductivity", "of": {"temperature_K": 300}, "method": {"name": "the phonons' Boltzmann equation with three-phonon, four-phonon and isotope scattering but none by spins, and wave-like tunnelling between branches, on forces from r²SCAN+U", "program": "The DFT code, and phono3py 4.13, with our own scripts for the force constants, the four-phonon rates and the isotopes' scattering", "known_error": "In our test of r²SCAN near 300 K on 44 crystals that are bonded in three dimensions, it lay typically 13% above single crystals' measured values and 50% above polycrystals', and one in ten was off by a factor of 2. None of those was a metal or a magnet, or held hydrogen. Our first tests had four-phonon rates from the quartic constants alone. With this record's method, on r²SCAN's or r²SCAN+rVV10's forces from the DFT code, 68 crystals' conductivities near 300 K lay a median of 12% above their measured values, and missed them by a factor of 1.3 on average. Most of those have no molecular ion."}, "notes": ["The crystal is taken as perfectly ordered, and any mixing of its elements on one kind of site, as in a solid solution, would usually lower the conductivity, and greatly if their masses differ widely.", "The conductivity is a mean over directions, for the perfect lattice as it is at 0 K, whether or not that survives to this temperature.", "The force constants were fitted to the forces in 92 randomly displaced supercells, with Born charges found by perturbation theory with PBEsol+U, on the crystal as relaxed in that, with a U of 2.8 eV on Cr.", "The forces are those of the ferromagnetic state that was calculated, at 0 K. Heat that the spins carry is left out, and so is their scattering of phonons. That scattering would lower the lattice's part, above all where the spins are disordered. In our test at 300 K, MnF₂, MnO and MnTe, and NiO and Fe₂O₃ with a U, came out at 0.7 to 1.4 times their measured conductivities, but Cr₂O₃ at 3.4 times.", "The strongest bonds set the cubic forces' share, which says little of a loosely held atom.", "The carriers' medians are weighted by the heat that each mode carries, and that of the free path needn't be the product of the other two. These medians follow whichever modes still carry the heat, so more scattering can raise them.", "Branches are counted from the lowest at each wavevector.", "The phonons' mesh has 225 wavevectors, and a listed mode's share of the heat is that of all its equivalent wavevectors together. The modes nearest Γ also stand for the longer waves that the mesh misses, so their shares, and those of the lowest frequencies, depend on the mesh.", "Tunnelling between branches is in the conductivity, and is left out of the shares of the heat and of the medians.", "An element's sites are numbered in the order in which the structure lists them.", "The heat capacity and the diffusivity too are the vibrations' alone.", "Wavevectors q are in the reciprocal axes of the conventional cell.", "The remaining notes are on the crystal's structure and ground state.", "In our tests on oxides, the gap in r²SCAN with a U missed measured ones by 0.5 eV on average, and was about as often too wide as too narrow.", "r²SCAN+U can choose the wrong magnetic order, or give one to a crystal that really has none."], "caution": "The crystal's structure or ground state is in some doubt; see the notes after the results.", "structure": {"cell": {"a": 8.615, "c": 22.204}, "sites": [["Cr", "3a", 0, 0, 0.0013], ["Nb", "3a", 0, 0, 0.2176], ["Nb", "3a", 0, 0, 0.4991], ["Nb", "3a", 0, 0, 0.715], ["P", "9b", 0.0042, 0.2789, 0.1051], ["P", "9b", 0.0084, 0.7183, 0.6083], ["O", "9b", 0.0159, 0.824, 0.5513], ["O", "9b", 0.048, 0.2106, 0.7622], ["O", "9b", 0.013, 0.8199, 0.2661], ["O", "9b", 0.0558, 0.2088, 0.0518], ["O", "9b", 0.1535, 0.4739, 0.1165], ["O", "9b", 0.1609, 0.4731, 0.83], ["O", "9b", 0.1736, 0.709, 0.3286], ["O", "9b", 0.1812, 0.7209, 0.6161]], "relaxed_in": "r²SCAN+U (U = 1 eV on Cr)", "starting_structure": "a calculated one from the Materials Project"}, "values": {"conductivity_W_per_m_K": 1.9, "conductivity_by_axis_W_per_m_K": {"a": 2.0, "b": 2.0, "c": 1.7}, "isotopically_pure_conductivity_W_per_m_K": 1.9, "conductivity_in_100_nm_grains_W_per_m_K": 1.7, "conductivity_by_axis_within_one_100_nm_grain_W_per_m_K": {"a": 1.8, "b": 1.8, "c": 1.6}, "frequency_below_which_heat_is_carried_in_100_nm_grains_cm-1": {"50%": 89, "90%": 271}, "percent_of_heat_by_the_lowest_three_branches_in_100_nm_grains": 39, "lattice_thermal_diffusivity_mm2_per_s": 1.0, "isochoric_heat_capacity_MJ_per_m3_K": 1.9, "heat_carriers": {"median_free_path_nm": null, "median_speed_km_per_s": 2.4, "median_lifetime_ps": null, "percent_of_heat_capacity_that_carries_half_the_heat": null}, "frequency_below_which_heat_is_carried_cm-1": {"50%": 80, "90%": 255}, "percent_of_heat_by_frequency_cm-1": {"0 to 50": 37, "50 to 100": 24, "100 to 150": 16, "150 to 200": 7, "200 to 250": 4, "250 to 300": 5, "300 to 350": 2, "over 350": 5}, "percent_of_heat_by_branch": {"1": 14, "2": 25, "3": 6, "4": 3, "5": 5, "6": 5, "7 to 102": 41}, "modes_that_carry_the_most_heat": [{"branch": 2, "at": "q = (1/5, 0, 0)", "equivalent_wavevectors": 6, "frequency_cm-1": 38, "speed_km_per_s": 4.3, "lifetime_ps": null, "percent_of_heat": null}, {"branch": 2, "at": "q = (0, 1/5, 1/3)", "equivalent_wavevectors": 6, "frequency_cm-1": 38, "speed_km_per_s": 3.6, "lifetime_ps": null, "percent_of_heat": null}, {"branch": 1, "at": "q = (0, 1/5, 1/3)", "equivalent_wavevectors": 6, "frequency_cm-1": 32, "speed_km_per_s": 3.6, "lifetime_ps": null, "percent_of_heat": null}, {"branch": 1, "at": "q = (1/5, 0, 1/3)", "equivalent_wavevectors": 6, "frequency_cm-1": 35, "speed_km_per_s": 3.7, "lifetime_ps": null, "percent_of_heat": null}, {"branch": 1, "at": "q = (1/5, 0, 0)", "equivalent_wavevectors": 6, "frequency_cm-1": 34, "speed_km_per_s": 3.6, "lifetime_ps": null, "percent_of_heat": null}, {"branch": 2, "at": "q = (1/5, 0, 1/3)", "equivalent_wavevectors": 6, "frequency_cm-1": 45, "speed_km_per_s": 3.8, "lifetime_ps": null, "percent_of_heat": null}, {"branch": 3, "at": "q = (0, 0, 1/3)", "equivalent_wavevectors": 2, "frequency_cm-1": 24, "speed_km_per_s": 4.5, "lifetime_ps": null, "percent_of_heat": null}, {"branch": 2, "at": "q = (0, 0, 1/3)", "equivalent_wavevectors": 2, "frequency_cm-1": 21, "speed_km_per_s": 4.3, "lifetime_ps": null, "percent_of_heat": null}], "heat_capacity_weighted_anharmonic_linewidth_percent_of_frequency": 2.4, "cubic_forces_at_classical_thermal_displacements_percent_of_harmonic": 13, "four_phonon_percent_of_heat_carrying_phonons_scattering": 12, "tunnelling_percent_of_conductivity": 33}, "ground_state": {"method": "r²SCAN+U", "program": "dft", "energy_above_hull_meV_per_atom": 0, "magnetic_order": "ferromagnetic", "kind_of_order_is_decided_in_this_method": false}, "notes_on_the_results": {"notes": ["The isotopes' scattering is by Tamura's formula, with each atom's density of modes from our own sum over 9,803 wavevectors, in place of phono3py's widths.", "The four-phonon rates are our own sum of the golden rule. Beside the quartic constants, their amplitude has the cubic ones in second order, which cancel much of the quartic term where stiff bonds swing.", "Resonances, which the three-phonon rates already count, are subtracted from the four-phonon ones, and a rate that then falls below zero is set to zero.", "The mean conductivity may not be converged, since in the relaxation-time approximation it changes by 17% between a coarser mesh of phonons and this one.", "The conductivity along c may not be converged, since the mesh of phonons has no more wavevectors along c than the coarser one that checks it.", "The values along a and b are rough, since in the relaxation-time approximation they change by 26% between a coarser mesh of phonons and this one.", "In a piezoelectric crystal single modes' lifetimes are sensitive to the dynamical quadrupoles, which are left out. So the listed modes have no lifetimes or shares of the heat, and only the speed is given for the carriers.", "The conductivity would be 10% higher without four-phonon scattering, and 1% lower in the relaxation-time approximation.", "Our own correction for the longest sound waves, which phono3py's mesh samples poorly, gives 8% of the conductivity.", "The grains' walls are taken to scatter every phonon. The conductivity in grains includes 0.64 W/(m K) of tunnelling, which was calculated again with the walls' scattering added to the modes' widths. The values by axis within one grain include tunnelling.", "Tunnelling isn't calculated again for the mean values without four-phonon scattering and with one isotope of each element, but is held at 0.63 W/(m K).", "By the fitted force constants, the lowest optical mode at Γ is 54 cm⁻¹, with 90% of its kinetic energy on O (20% on O4 and 18% on O7); and the lowest mode of the waves that double the cell, at q = (1/2, 0, 1/2), is 44 cm⁻¹, with 73% of its kinetic energy on O (17% on O4 and 14% on O2) and 16% on P (12% on P1). A mode can be low because its atoms are heavy, so these shares needn't show which atom is held most loosely.", "A separate calculation of its harmonic spectrum, by frozen waves, found no imaginary mode at its own wavevectors.", "The remaining notes are on the crystal's structure and ground state.", "The magnetic order is undecided, since the lowest states are too close to rank with confidence. The spins lie 8.6 Å or more apart and hardly couple, so they would be paramagnetic at all but the lowest temperatures."]}, "run_times": {"this_property": ["Drawing of randomly displaced supercells: 7 s on 4 vCPUs (Intel Xeon).", "r²SCAN+U single point, 96 runs (spin-polarised): from 14 s (136 atoms, 2 k-points) to 2.4 min (170 atoms, 4 k-points) on 16 vCPUs, summing to 92 min.", "PBEsol+U single point (34 atoms, 25 k-points, spin-polarised): 39 s on 4 vCPUs (Intel Xeon).", "PBEsol+U single point (34 atoms, 98 k-points, spin-polarised): 28 s on 16 vCPUs (Intel Xeon).", "PBEsol+U relaxation (34 atoms, 25 k-points, spin-polarised, 7 steps): 35 s on 16 vCPUs (Intel Xeon).", "PBEsol+U single point with band energies, 3 runs (34 atoms, 98 k-points, spin-polarised): from 50 s (bands at 7 k-points) to 89 s (bands at 44 k-points) on 16 vCPUs (Intel Xeon), summing to 3.7 min.", "PBEsol+U DFPT permittivity and Born charges with their ground state (34 atoms, 50 k-points, further k-points of its own for the field's response, spin-polarised): 44 s on 16 vCPUs (AMD EPYC).", "phono3py and our own script, phonon Boltzmann transport with three-phonon scattering and randomly sampled four-phonon processes, after a fit of force constants to given forces (34 atoms, 225 three-phonon q-points): 23 min on 16 vCPUs (AMD EPYC).", "Together these used 32 vCPU-hours."]}}